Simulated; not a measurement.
{"material": "amorphous Ta₀.₇Zn₀.₃O₁.₄₉N₀.₃₇ on GaN", "family": "amorphous insulators on GaN and silicon carbide", "design": {"channel": "GaN", "host": "Ta", "guest": "Zn", "share": 0.3, "nitrogen": 0.2}, "what": "one periodic stack of amorphous Ta₀.₇Zn₀.₃O₁.₄₉N₀.₃₇ and GaN(0001), with two interfaces", "formula": "Ga120Ta28Zn12H18N136O67", "method": "Quenched from the melt with the learned potential PET-MAD, and partly relaxed in r²SCAN with the channel's inner planes held. The barriers use this stack's line-up, HSE06 edges for the channel, and dielectric-dependent PBE0 edges for the vibrating glass. The channel is two mirrored halves, whose backs are capped with hydrogen and face each other across a gap.", "check_against_measurements": {"summary": "Barriers for holes were compared with 18 photoemission values from three groups, mostly of simple oxides on GaN. A change of insulator within one group's values was 0.63 eV off, against 1.03 eV for predicting no change, but among the metal oxides alone it was hardly better than predicting no change. Barriers for electrons failed the same check (1.6 eV off, no better than no change), and oxynitrides, the interface's own dipole and the other properties are unchecked.", "properties": {"barrier for holes": {"bar": "missed, with an error in a change of 0.63 eV, where 0.5 was allowed and predicting no change gives 1.03", "least_change_taken_as_resolved": "0.65 eV"}}, "failed": {"barrier for electrons": "an error in a change of 1.63 eV, against a bar of 0.50 and 1.60 for predicting no change"}}, "known_limit": "Against 12 measured cases on GaN and SiC, ten of this method's conduction edges were within about 0.8 eV, as often high as low. MgO's was about 3 eV too low, and that of an oxide of Al and Ti 1.5 eV too high. So a change in the barrier for electrons between insulators was no better than predicting none.", "caveats": ["By our own rule, a cell is partly crystallised if its cations' strongest Bragg peak is over half a perfect crystal's. Glassy ones have 0.15 to 0.4 of it, and some lie between.", "The hybrid's gaps of these glasses can miss those of real films by about 2 eV either way. Silica's is 9.9 eV against a measured 8.9 (Afanas'ev and Stesmans, 2000), and MgO's barriers on GaN are 2.3 eV for holes and 0.1 for electrons, against a measured 1.2 and 2.8 (Supardan and colleagues, 2019)."], "against_photoemission": "This very pair wasn't compared. In the check's Ta₂O₅ on GaN, the insulator's conduction edge over the channel's valence edge is 0.78 eV above one group's measured value, and the barrier for holes is 0.44 eV above one group's measured value. Nitrogen moves the valence edge, and this design may miss by another amount.", "quench_ps": 13.8, "partly_crystallised": false, "strongest_bragg_peak_of_the_cations": 0.376, "barriers_ev": {"electrons": 0.776, "holes": 0.399}, "r2scan_gap_at_one_k_point_ev": 2.35, "largest_force_left_ev_angstrom": 0.588, "structure_from_learned_potential": {"lattice_angstrom": [[9.567, 5.524, 0.0], [-9.567, 5.524, 0.0], [0.0, 0.0, 46.589]], "sites_fractional": [["Ga", 0.9979, 0.499, 0.6012], ["Ga", 0.1684, 0.8389, 0.6022], ["Ga", 0.0012, 0.9996, 0.6018], ["Ga", 0.1671, 0.3339, 0.6005], ["Ga", 0.3347, 0.6654, 0.6012], ["Ga", 0.335, 0.1671, 0.6], ["Ga", 0.5002, 0.4966, 0.602], ["Ga", 0.6665, 0.8377, 0.6026], ["Ga", 0.4968, 0.0002, 0.6018], ["Ga", 0.6662, 0.3312, 0.6015], ["Ga", 0.8388, 0.67, 0.6023], ["Ga", 0.8374, 0.1693, 0.605], ["N", 0.1676, 0.6688, 0.5897], ["N", 0.3335, 0.0005, 0.587], ["N", 0.1657, 0.1662, 0.5876], ["N", 0.3351, 0.4995, 0.5881], ["N", 0.5002, 0.8342, 0.5883], ["N", 0.502, 0.3334, 0.5868], ["N", 0.6683, 0.6697, 0.5904], ["N", 0.8342, 0.0014, 0.5897], ["N", 0.6692, 0.164, 0.5895], ["N", 0.8316, 0.5003, 0.5885], ["N", 0.0021, 0.836, 0.5875], ["N", 0.9995, 0.3326, 0.5878], ["Ga", 0.1668, 0.6672, 0.5469], ["Ga", 0.3333, 0.9999, 0.5459], ["Ga", 0.1663, 0.1663, 0.5461], ["Ga", 0.3337, 0.4996, 0.5462], ["Ga", 0.5004, 0.8338, 0.5465], ["Ga", 0.5004, 0.3334, 0.5458], ["Ga", 0.6671, 0.6673, 0.5472], ["Ga", 0.8337, 0.0009, 0.5471], ["Ga", 0.6676, 0.1661, 0.5471], ["Ga", 0.8328, 0.5, 0.5465], ["Ga", 0.0006, 0.834, 0.5462], ["Ga", 0.9993, 0.3324, 0.5464], ["N", 0.0, 0.5, 0.5327], ["N", 0.1667, 0.8333, 0.5327], ["N", 0.0, 0.0, 0.5327], ["N", 0.1667, 0.3333, 0.5327], ["N", 0.3333, 0.6667, 0.5327], ["N", 0.3333, 0.1667, 0.5327], ["N", 0.5, 0.5, 0.5327], ["N", 0.6667, 0.8333, 0.5327], ["N", 0.5, 0.0, 0.5327], ["N", 0.6667, 0.3333, 0.5327], ["N", 0.8333, 0.6667, 0.5327], ["N", 0.8333, 0.1667, 0.5327], ["Ga", 0.0, 0.5, 0.4907], ["Ga", 0.1667, 0.8333, 0.4907], ["Ga", 0.0, 0.0, 0.4907], ["Ga", 0.1667, 0.3333, 0.4907], ["Ga", 0.3333, 0.6667, 0.4907], ["Ga", 0.3333, 0.1667, 0.4907], ["Ga", 0.5, 0.5, 0.4907], ["Ga", 0.6667, 0.8333, 0.4907], ["Ga", 0.5, 0.0, 0.4907], ["Ga", 0.6667, 0.3333, 0.4907], ["Ga", 0.8333, 0.6667, 0.4907], ["Ga", 0.8333, 0.1667, 0.4907], ["N", 0.1667, 0.6667, 0.477], ["N", 0.3333, 1.0, 0.477], ["N", 0.1667, 0.1667, 0.477], ["N", 0.3333, 0.5, 0.477], ["N", 0.5, 0.8333, 0.477], ["N", 0.5, 0.3333, 0.477], ["N", 0.6667, 0.6667, 0.477], ["N", 0.8333, 1.0, 0.477], ["N", 0.6667, 0.1667, 0.477], ["N", 0.8333, 0.5, 0.477], ["N", 0.0, 0.8333, 0.477], ["N", 1.0, 0.3333, 0.477], ["Ga", 0.1667, 0.6667, 0.435], ["Ga", 0.3333, 1.0, 0.435], ["Ga", 0.1667, 0.1667, 0.435], ["Ga", 0.3333, 0.5, 0.435], ["Ga", 0.5, 0.8333, 0.435], ["Ga", 0.5, 0.3333, 0.435], ["Ga", 0.6667, 0.6667, 0.435], ["Ga", 0.8333, 1.0, 0.435], ["Ga", 0.6667, 0.1667, 0.435], ["Ga", 0.8333, 0.5, 0.435], ["Ga", 0.0, 0.8333, 0.435], ["Ga", 1.0, 0.3333, 0.435], ["N", 0.0, 0.5, 0.4213], ["N", 0.1667, 0.8333, 0.4213], ["N", 0.0, 0.0, 0.4213], ["N", 0.1667, 0.3333, 0.4213], ["N", 0.3333, 0.6667, 0.4213], ["N", 0.3333, 0.1667, 0.4213], ["N", 0.5, 0.5, 0.4213], ["N", 0.6667, 0.8333, 0.4213], ["N", 0.5, 0.0, 0.4213], ["N", 0.6667, 0.3333, 0.4213], ["N", 0.8333, 0.6667, 0.4213], ["N", 0.8333, 0.1667, 0.4213], ["Ga", 0.0, 0.5, 0.3792], ["Ga", 0.1667, 0.8333, 0.3792], ["Ga", 0.0, 0.0, 0.3792], ["Ga", 0.1667, 0.3333, 0.3792], ["Ga", 0.3333, 0.6667, 0.3792], ["Ga", 0.3333, 0.1667, 0.3792], ["Ga", 0.5, 0.5, 0.3792], ["Ga", 0.6667, 0.8333, 0.3792], ["Ga", 0.5, 0.0, 0.3792], ["Ga", 0.6667, 0.3333, 0.3792], ["Ga", 0.8333, 0.6667, 0.3792], ["Ga", 0.8333, 0.1667, 0.3792], ["N", 0.1667, 0.6667, 0.3655], ["N", 0.3333, 1.0, 0.3655], ["N", 0.1667, 0.1667, 0.3655], ["N", 0.3333, 0.5, 0.3655], ["N", 0.5, 0.8333, 0.3655], ["N", 0.5, 0.3333, 0.3655], ["N", 0.6667, 0.6667, 0.3655], ["N", 0.8333, 1.0, 0.3655], ["N", 0.6667, 0.1667, 0.3655], ["N", 0.8333, 0.5, 0.3655], ["N", 0.0, 0.8333, 0.3655], ["N", 1.0, 0.3333, 0.3655], ["H", 0.3333, 1.0, 0.3436], ["H", 0.1667, 0.1667, 0.3436], ["H", 0.3333, 0.5, 0.3436], ["H", 0.5, 0.8333, 0.3436], ["H", 0.6667, 0.6667, 0.3436], ["H", 0.6667, 0.1667, 0.3436], ["H", 0.8333, 0.5, 0.3436], ["H", 0.0, 0.8333, 0.3436], ["H", 1.0, 0.3333, 0.3436], ["Ga", 0.0021, 0.4993, 0.9993], ["Ga", 0.1648, 0.8309, 0.0009], ["Ga", 0.0025, 0.0015, 0.0005], ["Ga", 0.1671, 0.332, 0.0004], ["Ga", 0.333, 0.6631, 0.0015], ["Ga", 0.3387, 0.1682, 0.9982], ["Ga", 0.5015, 0.4992, 0.0015], ["Ga", 0.6677, 0.8351, 0.0013], ["Ga", 0.5011, 0.0018, 0.0009], ["Ga", 0.6706, 0.3356, 0.0014], ["Ga", 0.8354, 0.67, 0.0008], ["Ga", 0.8326, 0.1638, 0.9976], ["N", 0.1662, 0.6653, 0.0142], ["N", 0.3331, 0.9992, 0.0129], ["N", 0.1721, 0.167, 0.0136], ["N", 0.3332, 0.4969, 0.0148], ["N", 0.4991, 0.8336, 0.0136], ["N", 0.5034, 0.333, 0.0145], ["N", 0.668, 0.6687, 0.0141], ["N", 0.8344, 0.0007, 0.0139], ["N", 0.6699, 0.1669, 0.0138], ["N", 0.8374, 0.5033, 0.0133], ["N", 0.0006, 0.8353, 0.0145], ["N", 0.9976, 0.3301, 0.0131], ["Ga", 0.1662, 0.6662, 0.0558], ["Ga", 0.3332, 0.0004, 0.0554], ["Ga", 0.1681, 0.1669, 0.0554], ["Ga", 0.3331, 0.4991, 0.0561], ["Ga", 0.4997, 0.8334, 0.0558], ["Ga", 0.5, 0.3328, 0.0559], ["Ga", 0.6669, 0.6669, 0.056], ["Ga", 0.8339, 0.0008, 0.0556], ["Ga", 0.668, 0.1667, 0.0557], ["Ga", 0.8344, 0.5006, 0.0556], ["Ga", 0.0001, 0.834, 0.056], ["Ga", 0.9993, 0.3325, 0.0552], ["N", 0.0, 0.5, 0.0695], ["N", 0.1667, 0.8333, 0.0695], ["N", 0.0, 0.0, 0.0695], ["N", 0.1667, 0.3333, 0.0695], ["N", 0.3333, 0.6667, 0.0695], ["N", 0.3333, 0.1667, 0.0695], ["N", 0.5, 0.5, 0.0695], ["N", 0.6667, 0.8333, 0.0695], ["N", 0.5, 0.0, 0.0695], ["N", 0.6667, 0.3333, 0.0695], ["N", 0.8333, 0.6667, 0.0695], ["N", 0.8333, 0.1667, 0.0695], ["Ga", 0.0, 0.5, 0.1115], ["Ga", 0.1667, 0.8333, 0.1115], ["Ga", 0.0, 0.0, 0.1115], ["Ga", 0.1667, 0.3333, 0.1115], ["Ga", 0.3333, 0.6667, 0.1115], ["Ga", 0.3333, 0.1667, 0.1115], ["Ga", 0.5, 0.5, 0.1115], ["Ga", 0.6667, 0.8333, 0.1115], ["Ga", 0.5, 0.0, 0.1115], ["Ga", 0.6667, 0.3333, 0.1115], ["Ga", 0.8333, 0.6667, 0.1115], ["Ga", 0.8333, 0.1667, 0.1115], ["N", 0.1667, 0.6667, 0.1252], ["N", 0.3333, 1.0, 0.1252], ["N", 0.1667, 0.1667, 0.1252], ["N", 0.3333, 0.5, 0.1252], ["N", 0.5, 0.8333, 0.1252], ["N", 0.5, 0.3333, 0.1252], ["N", 0.6667, 0.6667, 0.1252], ["N", 0.8333, 1.0, 0.1252], ["N", 0.6667, 0.1667, 0.1252], ["N", 0.8333, 0.5, 0.1252], ["N", 0.0, 0.8333, 0.1252], ["N", 1.0, 0.3333, 0.1252], ["Ga", 0.1667, 0.6667, 0.1672], ["Ga", 0.3333, 1.0, 0.1672], ["Ga", 0.1667, 0.1667, 0.1672], ["Ga", 0.3333, 0.5, 0.1672], ["Ga", 0.5, 0.8333, 0.1672], ["Ga", 0.5, 0.3333, 0.1672], ["Ga", 0.6667, 0.6667, 0.1672], ["Ga", 0.8333, 1.0, 0.1672], ["Ga", 0.6667, 0.1667, 0.1672], ["Ga", 0.8333, 0.5, 0.1672], ["Ga", 0.0, 0.8333, 0.1672], ["Ga", 1.0, 0.3333, 0.1672], ["N", 0.0, 0.5, 0.181], ["N", 0.1667, 0.8333, 0.181], ["N", 0.0, 0.0, 0.181], ["N", 0.1667, 0.3333, 0.181], ["N", 0.3333, 0.6667, 0.181], ["N", 0.3333, 0.1667, 0.181], ["N", 0.5, 0.5, 0.181], ["N", 0.6667, 0.8333, 0.181], ["N", 0.5, 0.0, 0.181], ["N", 0.6667, 0.3333, 0.181], ["N", 0.8333, 0.6667, 0.181], ["N", 0.8333, 0.1667, 0.181], ["Ga", 0.0, 0.5, 0.223], ["Ga", 0.1667, 0.8333, 0.223], ["Ga", 0.0, 0.0, 0.223], ["Ga", 0.1667, 0.3333, 0.223], ["Ga", 0.3333, 0.6667, 0.223], ["Ga", 0.3333, 0.1667, 0.223], ["Ga", 0.5, 0.5, 0.223], ["Ga", 0.6667, 0.8333, 0.223], ["Ga", 0.5, 0.0, 0.223], ["Ga", 0.6667, 0.3333, 0.223], ["Ga", 0.8333, 0.6667, 0.223], ["Ga", 0.8333, 0.1667, 0.223], ["N", 0.1667, 0.6667, 0.2367], ["N", 0.3333, 1.0, 0.2367], ["N", 0.1667, 0.1667, 0.2367], ["N", 0.3333, 0.5, 0.2367], ["N", 0.5, 0.8333, 0.2367], ["N", 0.5, 0.3333, 0.2367], ["N", 0.6667, 0.6667, 0.2367], ["N", 0.8333, 1.0, 0.2367], ["N", 0.6667, 0.1667, 0.2367], ["N", 0.8333, 0.5, 0.2367], ["N", 0.0, 0.8333, 0.2367], ["N", 1.0, 0.3333, 0.2367], ["H", 0.3333, 1.0, 0.2586], ["H", 0.1667, 0.1667, 0.2586], ["H", 0.3333, 0.5, 0.2586], ["H", 0.5, 0.8333, 0.2586], ["H", 0.6667, 0.6667, 0.2586], ["H", 0.6667, 0.1667, 0.2586], ["H", 0.8333, 0.5, 0.2586], ["H", 0.0, 0.8333, 0.2586], ["H", 1.0, 0.3333, 0.2586], ["O", 0.6835, 0.3586, 0.7624], ["N", 0.9974, 0.3292, 0.9117], ["O", 0.9187, 0.9058, 0.8563], ["N", 0.4478, 0.1335, 0.6931], ["Zn", 0.0666, 0.6433, 0.8821], ["O", 0.4321, 0.2067, 0.9018], ["Zn", 0.722, 0.441, 0.8302], ["Ta", 0.0804, 0.9763, 0.7612], ["O", 0.8106, 0.0438, 0.7078], ["O", 0.0176, 0.1995, 0.8526], ["O", 0.5868, 0.0842, 0.9112], ["O", 0.6374, 0.3051, 0.6404], ["O", 0.033, 0.483, 0.8564], ["O", 0.6228, 0.7856, 0.8585], ["Ta", 0.5611, 0.1475, 0.872], ["O", 0.5487, 0.0079, 0.8416], ["Ta", 0.7193, 0.6421, 0.702], ["Zn", 0.7131, 0.5248, 0.8942], ["N", 0.3306, 0.1724, 0.6403], ["O", 0.0084, 0.0035, 0.6427], ["O", 0.6813, 0.3438, 0.9063], ["O", 0.0792, 0.7432, 0.8459], ["O", 0.5619, 0.7506, 0.8079], ["Ta", 0.7846, 0.8509, 0.886], ["Zn", 0.3444, 0.3485, 0.9463], ["O", 0.3113, 0.7561, 0.8077], ["O", 0.6509, 0.8359, 0.9608], ["Zn", 0.3913, 0.3089, 0.8427], ["Ta", 0.5675, 0.4323, 0.7619], ["Zn", 0.8326, 0.0013, 0.668], ["O", 0.8452, 0.83, 0.6841], ["O", 0.1568, 0.7792, 0.6894], ["O", 0.8946, 0.7006, 0.6399], ["Ta", 0.3341, 0.9567, 0.6712], ["O", 0.9066, 0.647, 0.696], ["O", 0.1322, 0.8864, 0.9049], ["Ta", 0.4973, 0.7668, 0.6671], ["N", 0.1933, 0.6577, 0.911], ["O", 0.1564, 0.3207, 0.6405], ["Ta", 0.882, 0.3886, 0.7742], ["Zn", 0.3474, 0.8302, 0.8987], ["O", 0.0086, 0.4898, 0.9593], ["N", 0.0795, 0.1282, 0.7438], ["O", 0.9565, 0.829, 0.7405], ["O", 0.1264, 0.8088, 0.9622], ["O", 0.5549, 0.2837, 0.8485], ["O", 0.5092, 0.8051, 0.9115], ["O", 0.0719, 0.2493, 0.7963], ["Ta", 0.9526, 0.3029, 0.8716], ["O", 0.132, 0.3832, 0.7407], ["O", 0.3056, 0.6326, 0.963], ["N", 0.6802, 0.6059, 0.7418], ["O", 0.9242, 0.3402, 0.7009], ["Zn", 0.119, 0.6102, 0.8233], ["N", 0.1581, 0.3225, 0.9591], ["Ta", 0.994, 0.7659, 0.9338], ["O", 0.9121, 0.5994, 0.9107], ["Zn", 0.6529, 0.6658, 0.9454], ["Zn", 0.855, 0.3881, 0.9302], ["N", 0.3854, 0.3108, 0.7467], ["O", 0.507, 0.4682, 0.6406], ["O", 0.8348, 0.6899, 0.9609], ["Zn", 0.259, 0.6241, 0.7715], ["O", 0.1323, 0.1441, 0.9104], ["O", 0.423, 0.8563, 0.6888], ["O", 0.5762, 0.4823, 0.8018], ["Ta", 0.3141, 0.1489, 0.7165], ["O", 0.3437, 0.5131, 0.7799], ["O", 0.0666, 0.5089, 0.7888], ["N", 0.1644, 0.0145, 0.6885], ["O", 0.6273, 0.4575, 0.6903], ["N", 0.3826, 0.1947, 0.9581], ["N", 0.2258, 0.1288, 0.8545], ["N", 0.0284, 0.9552, 0.8035], ["O", 0.2849, 0.2433, 0.8042], ["O", 0.5089, 0.5026, 0.9625], ["O", 0.3282, 0.4873, 0.9141], ["O", 0.3644, 0.7072, 0.8626], ["Ta", 0.4599, 0.6279, 0.8901], ["O", 0.7604, 0.2159, 0.8666], ["Ta", 0.5048, 0.3219, 0.6616], ["O", 0.1714, 0.8692, 0.6415], ["O", 0.2173, 0.681, 0.7367], ["Ta", 0.6574, 0.984, 0.9372], ["Ta", 0.2406, 0.0744, 0.8914], ["O", 0.0053, 0.0219, 0.9612], ["Ta", 0.0153, 0.3532, 0.6651], ["N", 0.6413, 0.6519, 0.9031], ["Ta", 0.4666, 0.8192, 0.8315], ["Ta", 0.9548, 0.1965, 0.7251], ["Ta", 0.9473, 0.7771, 0.8288], ["Ta", 0.5359, 0.2027, 0.9385], ["O", 0.9858, 0.4657, 0.6396], ["O", 0.059, 0.2167, 0.6875], ["N", 0.4478, 0.5029, 0.8554], ["Ta", 0.5912, 0.6175, 0.8303], ["O", 0.2569, 0.0107, 0.7479], ["O", 0.3281, 0.2935, 0.6884], ["O", 0.451, 0.9722, 0.6403], ["N", 0.762, 0.627, 0.8471], ["O", 0.8664, 0.1772, 0.6449], ["O", 0.3686, 0.9872, 0.8773], ["Zn", 0.8673, 0.6472, 0.7559], ["Ta", 0.1755, 0.1649, 0.6619], ["Ta", 0.0053, 0.8135, 0.6703], ["O", 0.9047, 0.6675, 0.7963], ["O", 0.6578, 0.8711, 0.6435], ["Ta", 0.1741, 0.5186, 0.9361], ["O", 0.8604, 0.2249, 0.7581], ["N", 0.8219, 0.1306, 0.9559], ["Ta", 0.2254, 0.3322, 0.7676], ["O", 0.9353, 0.5255, 0.7424], ["O", 0.8081, 0.3609, 0.8107], ["O", 0.787, 0.0049, 0.9042], ["O", 0.159, 0.5288, 0.6846], ["O", 0.5256, 0.0287, 0.9602], ["Ta", 0.0155, 0.1698, 0.9385], ["O", 0.3686, 0.6585, 0.6403], ["Ta", 0.105, 0.1375, 0.8232], ["O", 0.6901, 0.3309, 0.9613], ["O", 0.565, 0.6754, 0.6902], ["O", 0.8961, 0.8485, 0.9157], ["Ta", 0.081, 0.6013, 0.7105]]}, "structure_after_r2scan": {"lattice_angstrom": [[9.567, 5.524, 0.0], [-9.567, 5.524, 0.0], [0.0, 0.0, 46.589]], "sites_fractional": [["Ga", 0.9981, 0.4999, 0.6019], ["Ga", 0.1686, 0.8402, 0.6017], ["Ga", 0.0032, 0.0019, 0.6018], ["Ga", 0.1662, 0.3369, 0.6011], ["Ga", 0.3347, 0.6675, 0.6017], ["Ga", 0.3368, 0.1681, 0.6012], ["Ga", 0.5006, 0.4985, 0.6015], ["Ga", 0.6676, 0.8404, 0.6023], ["Ga", 0.4977, 0.0002, 0.6021], ["Ga", 0.6676, 0.3337, 0.6016], ["Ga", 0.8392, 0.6725, 0.6024], ["Ga", 0.8378, 0.1701, 0.6048], ["N", 0.1673, 0.6695, 0.5897], ["N", 0.3352, 0.0021, 0.5872], ["N", 0.1684, 0.1699, 0.5883], ["N", 0.3348, 0.5018, 0.5883], ["N", 0.5, 0.8347, 0.5881], ["N", 0.5024, 0.3342, 0.5869], ["N", 0.6687, 0.6715, 0.5902], ["N", 0.8364, 0.0035, 0.5893], ["N", 0.6693, 0.1656, 0.5897], ["N", 0.833, 0.5029, 0.5886], ["N", 0.0029, 0.8378, 0.5873], ["N", 0.9993, 0.334, 0.5878], ["Ga", 0.1666, 0.6672, 0.547], ["Ga", 0.3337, 0.0004, 0.5461], ["Ga", 0.1669, 0.167, 0.5465], ["Ga", 0.3334, 0.5, 0.5464], ["Ga", 0.5001, 0.8337, 0.5464], ["Ga", 0.5002, 0.3331, 0.546], ["Ga", 0.6673, 0.6675, 0.5472], ["Ga", 0.834, 0.0011, 0.547], ["Ga", 0.6674, 0.1663, 0.5472], ["Ga", 0.833, 0.5004, 0.5467], ["Ga", 0.0005, 0.8342, 0.5461], ["Ga", 0.9993, 0.3327, 0.5465], ["N", 0.0, 0.5, 0.5327], ["N", 0.1667, 0.8333, 0.5327], ["N", 0.0, 0.0, 0.5327], ["N", 0.1667, 0.3333, 0.5327], ["N", 0.3333, 0.6667, 0.5327], ["N", 0.3333, 0.1667, 0.5327], ["N", 0.5, 0.5, 0.5327], ["N", 0.6667, 0.8333, 0.5327], ["N", 0.5, 0.0, 0.5327], ["N", 0.6667, 0.3333, 0.5327], ["N", 0.8333, 0.6667, 0.5327], ["N", 0.8333, 0.1667, 0.5327], ["Ga", 0.0, 0.5, 0.4907], ["Ga", 0.1667, 0.8333, 0.4907], ["Ga", 0.0, 0.0, 0.4907], ["Ga", 0.1667, 0.3333, 0.4907], ["Ga", 0.3333, 0.6667, 0.4907], ["Ga", 0.3333, 0.1667, 0.4907], ["Ga", 0.5, 0.5, 0.4907], ["Ga", 0.6667, 0.8333, 0.4907], ["Ga", 0.5, 0.0, 0.4907], ["Ga", 0.6667, 0.3333, 0.4907], ["Ga", 0.8333, 0.6667, 0.4907], ["Ga", 0.8333, 0.1667, 0.4907], ["N", 0.1667, 0.6667, 0.477], ["N", 0.3333, 1.0, 0.477], ["N", 0.1667, 0.1667, 0.477], ["N", 0.3333, 0.5, 0.477], ["N", 0.5, 0.8333, 0.477], ["N", 0.5, 0.3333, 0.477], ["N", 0.6667, 0.6667, 0.477], ["N", 0.8333, 1.0, 0.477], ["N", 0.6667, 0.1667, 0.477], ["N", 0.8333, 0.5, 0.477], ["N", 0.0, 0.8333, 0.477], ["N", 1.0, 0.3333, 0.477], ["Ga", 0.1667, 0.6667, 0.435], ["Ga", 0.3333, 1.0, 0.435], ["Ga", 0.1667, 0.1667, 0.435], ["Ga", 0.3333, 0.5, 0.435], ["Ga", 0.5, 0.8333, 0.435], ["Ga", 0.5, 0.3333, 0.435], ["Ga", 0.6667, 0.6667, 0.435], ["Ga", 0.8333, 1.0, 0.435], ["Ga", 0.6667, 0.1667, 0.435], ["Ga", 0.8333, 0.5, 0.435], ["Ga", 0.0, 0.8333, 0.435], ["Ga", 1.0, 0.3333, 0.435], ["N", 0.0, 0.5, 0.4213], ["N", 0.1667, 0.8333, 0.4213], ["N", 0.0, 0.0, 0.4213], ["N", 0.1667, 0.3333, 0.4213], ["N", 0.3333, 0.6667, 0.4213], ["N", 0.3333, 0.1667, 0.4213], ["N", 0.5, 0.5, 0.4213], ["N", 0.6667, 0.8333, 0.4213], ["N", 0.5, 0.0, 0.4213], ["N", 0.6667, 0.3333, 0.4213], ["N", 0.8333, 0.6667, 0.4213], ["N", 0.8333, 0.1667, 0.4213], ["Ga", 0.0, 0.5, 0.3792], ["Ga", 0.1667, 0.8333, 0.3792], ["Ga", 0.0, 0.0, 0.3792], ["Ga", 0.1667, 0.3333, 0.3792], ["Ga", 0.3333, 0.6667, 0.3792], ["Ga", 0.3333, 0.1667, 0.3792], ["Ga", 0.5, 0.5, 0.3792], ["Ga", 0.6667, 0.8333, 0.3792], ["Ga", 0.5, 0.0, 0.3792], ["Ga", 0.6667, 0.3333, 0.3792], ["Ga", 0.8333, 0.6667, 0.3792], ["Ga", 0.8333, 0.1667, 0.3792], ["N", 0.1667, 0.6667, 0.3655], ["N", 0.3333, 1.0, 0.3655], ["N", 0.1667, 0.1667, 0.3655], ["N", 0.3333, 0.5, 0.3655], ["N", 0.5, 0.8333, 0.3655], ["N", 0.5, 0.3333, 0.3655], ["N", 0.6667, 0.6667, 0.3655], ["N", 0.8333, 1.0, 0.3655], ["N", 0.6667, 0.1667, 0.3655], ["N", 0.8333, 0.5, 0.3655], ["N", 0.0, 0.8333, 0.3655], ["N", 1.0, 0.3333, 0.3655], ["H", 0.3333, 1.0, 0.3436], ["H", 0.1667, 0.1667, 0.3436], ["H", 0.3333, 0.5, 0.3436], ["H", 0.5, 0.8333, 0.3436], ["H", 0.6667, 0.6667, 0.3436], ["H", 0.6667, 0.1667, 0.3436], ["H", 0.8333, 0.5, 0.3436], ["H", 0.0, 0.8333, 0.3436], ["H", 1.0, 0.3333, 0.3436], ["Ga", 0.998, 0.4982, 1.0], ["Ga", 0.1629, 0.8316, 0.0008], ["Ga", 0.9993, 0.0017, 0.0005], ["Ga", 0.1633, 0.332, 1.0], ["Ga", 0.3293, 0.6627, 0.0014], ["Ga", 0.336, 0.1672, 0.9989], ["Ga", 0.4994, 0.4995, 0.0011], ["Ga", 0.6657, 0.834, 0.0009], ["Ga", 0.4988, 0.0013, 0.0011], ["Ga", 0.6677, 0.335, 0.0011], ["Ga", 0.8364, 0.6688, 0.9997], ["Ga", 0.8286, 0.1624, 0.9974], ["N", 0.163, 0.6652, 0.0143], ["N", 0.3312, 0.9984, 0.0134], ["N", 0.1692, 0.1676, 0.0136], ["N", 0.3308, 0.4972, 0.0145], ["N", 0.4968, 0.8325, 0.0134], ["N", 0.5016, 0.3337, 0.0145], ["N", 0.6683, 0.6683, 0.0134], ["N", 0.8311, 0.0001, 0.014], ["N", 0.6672, 0.1667, 0.0139], ["N", 0.8341, 0.5016, 0.0137], ["N", 0.9985, 0.8356, 0.0142], ["N", 0.9946, 0.3293, 0.0132], ["Ga", 0.1658, 0.6663, 0.0559], ["Ga", 0.3329, 0.0002, 0.0555], ["Ga", 0.1675, 0.1671, 0.0553], ["Ga", 0.3327, 0.499, 0.056], ["Ga", 0.4996, 0.8333, 0.0557], ["Ga", 0.5001, 0.3331, 0.0558], ["Ga", 0.6673, 0.6669, 0.0555], ["Ga", 0.8333, 0.0008, 0.0556], ["Ga", 0.6678, 0.1669, 0.0556], ["Ga", 0.8337, 0.5004, 0.0556], ["Ga", 0.9995, 0.8338, 0.0558], ["Ga", 0.9988, 0.3323, 0.0552], ["N", 0.0, 0.5, 0.0695], ["N", 0.1667, 0.8333, 0.0695], ["N", 0.0, 0.0, 0.0695], ["N", 0.1667, 0.3333, 0.0695], ["N", 0.3333, 0.6667, 0.0695], ["N", 0.3333, 0.1667, 0.0695], ["N", 0.5, 0.5, 0.0695], ["N", 0.6667, 0.8333, 0.0695], ["N", 0.5, 0.0, 0.0695], ["N", 0.6667, 0.3333, 0.0695], ["N", 0.8333, 0.6667, 0.0695], ["N", 0.8333, 0.1667, 0.0695], ["Ga", 0.0, 0.5, 0.1115], ["Ga", 0.1667, 0.8333, 0.1115], ["Ga", 0.0, 0.0, 0.1115], ["Ga", 0.1667, 0.3333, 0.1115], ["Ga", 0.3333, 0.6667, 0.1115], ["Ga", 0.3333, 0.1667, 0.1115], ["Ga", 0.5, 0.5, 0.1115], ["Ga", 0.6667, 0.8333, 0.1115], ["Ga", 0.5, 0.0, 0.1115], ["Ga", 0.6667, 0.3333, 0.1115], ["Ga", 0.8333, 0.6667, 0.1115], ["Ga", 0.8333, 0.1667, 0.1115], ["N", 0.1667, 0.6667, 0.1252], ["N", 0.3333, 1.0, 0.1252], ["N", 0.1667, 0.1667, 0.1252], ["N", 0.3333, 0.5, 0.1252], ["N", 0.5, 0.8333, 0.1252], ["N", 0.5, 0.3333, 0.1252], ["N", 0.6667, 0.6667, 0.1252], ["N", 0.8333, 1.0, 0.1252], ["N", 0.6667, 0.1667, 0.1252], ["N", 0.8333, 0.5, 0.1252], ["N", 0.0, 0.8333, 0.1252], ["N", 1.0, 0.3333, 0.1252], ["Ga", 0.1667, 0.6667, 0.1672], ["Ga", 0.3333, 1.0, 0.1672], ["Ga", 0.1667, 0.1667, 0.1672], ["Ga", 0.3333, 0.5, 0.1672], ["Ga", 0.5, 0.8333, 0.1672], ["Ga", 0.5, 0.3333, 0.1672], ["Ga", 0.6667, 0.6667, 0.1672], ["Ga", 0.8333, 1.0, 0.1672], ["Ga", 0.6667, 0.1667, 0.1672], ["Ga", 0.8333, 0.5, 0.1672], ["Ga", 0.0, 0.8333, 0.1672], ["Ga", 1.0, 0.3333, 0.1672], ["N", 0.0, 0.5, 0.181], ["N", 0.1667, 0.8333, 0.181], ["N", 0.0, 0.0, 0.181], ["N", 0.1667, 0.3333, 0.181], ["N", 0.3333, 0.6667, 0.181], ["N", 0.3333, 0.1667, 0.181], ["N", 0.5, 0.5, 0.181], ["N", 0.6667, 0.8333, 0.181], ["N", 0.5, 0.0, 0.181], ["N", 0.6667, 0.3333, 0.181], ["N", 0.8333, 0.6667, 0.181], ["N", 0.8333, 0.1667, 0.181], ["Ga", 0.0, 0.5, 0.223], ["Ga", 0.1667, 0.8333, 0.223], ["Ga", 0.0, 0.0, 0.223], ["Ga", 0.1667, 0.3333, 0.223], ["Ga", 0.3333, 0.6667, 0.223], ["Ga", 0.3333, 0.1667, 0.223], ["Ga", 0.5, 0.5, 0.223], ["Ga", 0.6667, 0.8333, 0.223], ["Ga", 0.5, 0.0, 0.223], ["Ga", 0.6667, 0.3333, 0.223], ["Ga", 0.8333, 0.6667, 0.223], ["Ga", 0.8333, 0.1667, 0.223], ["N", 0.1667, 0.6667, 0.2367], ["N", 0.3333, 1.0, 0.2367], ["N", 0.1667, 0.1667, 0.2367], ["N", 0.3333, 0.5, 0.2367], ["N", 0.5, 0.8333, 0.2367], ["N", 0.5, 0.3333, 0.2367], ["N", 0.6667, 0.6667, 0.2367], ["N", 0.8333, 1.0, 0.2367], ["N", 0.6667, 0.1667, 0.2367], ["N", 0.8333, 0.5, 0.2367], ["N", 0.0, 0.8333, 0.2367], ["N", 1.0, 0.3333, 0.2367], ["H", 0.3333, 1.0, 0.2586], ["H", 0.1667, 0.1667, 0.2586], ["H", 0.3333, 0.5, 0.2586], ["H", 0.5, 0.8333, 0.2586], ["H", 0.6667, 0.6667, 0.2586], ["H", 0.6667, 0.1667, 0.2586], ["H", 0.8333, 0.5, 0.2586], ["H", 0.0, 0.8333, 0.2586], ["H", 1.0, 0.3333, 0.2586], ["O", 0.6726, 0.3776, 0.7599], ["N", 0.9848, 0.329, 0.9116], ["O", 0.918, 0.8958, 0.8585], ["N", 0.4542, 0.155, 0.6928], ["Zn", 0.0467, 0.6188, 0.8797], ["O", 0.4093, 0.2001, 0.903], ["Zn", 0.7054, 0.4424, 0.8278], ["Ta", 0.1102, 1.0, 0.7653], ["O", 0.7927, 0.0267, 0.7101], ["O", 0.9843, 0.1714, 0.8533], ["O", 0.5699, 0.0736, 0.9107], ["O", 0.6446, 0.3191, 0.6407], ["O", 0.0369, 0.472, 0.8545], ["O", 0.6122, 0.7845, 0.8605], ["Ta", 0.55, 0.1496, 0.8723], ["O", 0.5422, 0.014, 0.8419], ["Ta", 0.7129, 0.6665, 0.7006], ["Zn", 0.6972, 0.5158, 0.8928], ["N", 0.3373, 0.1673, 0.6418], ["O", 0.0179, 0.0118, 0.6424], ["O", 0.6548, 0.3275, 0.9061], ["O", 0.0622, 0.7271, 0.8444], ["O", 0.5576, 0.76, 0.8091], ["Ta", 0.7804, 0.8353, 0.8877], ["Zn", 0.3342, 0.342, 0.9483], ["O", 0.3033, 0.7531, 0.8087], ["O", 0.648, 0.8331, 0.9606], ["Zn", 0.3818, 0.3185, 0.8486], ["Ta", 0.5608, 0.4556, 0.7606], ["Zn", 0.826, 0.0117, 0.6686], ["O", 0.8487, 0.853, 0.6835], ["O", 0.1608, 0.8091, 0.6891], ["O", 0.8887, 0.711, 0.6402], ["Ta", 0.3339, 0.9792, 0.6702], ["O", 0.9071, 0.6765, 0.6968], ["O", 0.1235, 0.8882, 0.9044], ["Ta", 0.4938, 0.7978, 0.6653], ["N", 0.1552, 0.6714, 0.9147], ["O", 0.1539, 0.3287, 0.6411], ["Ta", 0.8657, 0.3936, 0.7724], ["Zn", 0.3273, 0.8287, 0.899], ["O", 0.9959, 0.4902, 0.9597], ["N", 0.0648, 0.1177, 0.7447], ["O", 0.0181, 0.8319, 0.7465], ["O", 0.1273, 0.8186, 0.9623], ["O", 0.5432, 0.2881, 0.8497], ["O", 0.4904, 0.8025, 0.9133], ["O", 0.0773, 0.2671, 0.8008], ["Ta", 0.9412, 0.2943, 0.8711], ["O", 0.1174, 0.3714, 0.7407], ["O", 0.2911, 0.632, 0.963], ["N", 0.6783, 0.6353, 0.7408], ["O", 0.884, 0.2975, 0.6988], ["Zn", 0.1122, 0.6035, 0.8218], ["N", 0.1513, 0.3279, 0.9586], ["Ta", 0.0057, 0.7425, 0.9315], ["O", 0.8874, 0.5718, 0.9076], ["Zn", 0.6621, 0.6591, 0.9456], ["Zn", 0.8388, 0.3814, 0.9288], ["N", 0.3821, 0.3321, 0.745], ["O", 0.4978, 0.4667, 0.64], ["O", 0.839, 0.6706, 0.9598], ["Zn", 0.2557, 0.6254, 0.7717], ["O", 0.1189, 0.1419, 0.9095], ["O", 0.417, 0.8771, 0.6897], ["O", 0.5601, 0.4834, 0.8016], ["Ta", 0.3209, 0.1684, 0.7168], ["O", 0.3363, 0.5116, 0.7802], ["O", 0.0513, 0.5088, 0.7866], ["N", 0.1692, 0.0344, 0.6887], ["O", 0.6296, 0.4799, 0.6899], ["N", 0.3725, 0.1896, 0.9589], ["N", 0.2184, 0.1398, 0.8527], ["N", 0.0006, 0.9403, 0.8043], ["O", 0.2384, 0.181, 0.7942], ["O", 0.499, 0.5044, 0.962], ["O", 0.2991, 0.5002, 0.9117], ["O", 0.354, 0.7187, 0.8648], ["Ta", 0.4526, 0.6352, 0.8908], ["O", 0.7509, 0.2222, 0.867], ["Ta", 0.5135, 0.3346, 0.6625], ["O", 0.1714, 0.8773, 0.6406], ["O", 0.2202, 0.7052, 0.7398], ["Ta", 0.6485, 0.9779, 0.9371], ["Ta", 0.2257, 0.0718, 0.8899], ["O", 0.9956, 0.0305, 0.9618], ["Ta", 0.0021, 0.3527, 0.6673], ["N", 0.6245, 0.6415, 0.9039], ["Ta", 0.4589, 0.8243, 0.8328], ["Ta", 0.9371, 0.1843, 0.7253], ["Ta", 0.93, 0.7661, 0.829], ["Ta", 0.5233, 0.1946, 0.9386], ["O", 0.9813, 0.4652, 0.6401], ["O", 0.052, 0.2159, 0.688], ["N", 0.4317, 0.509, 0.8552], ["Ta", 0.5783, 0.62, 0.8304], ["O", 0.2857, 0.0436, 0.748], ["O", 0.3321, 0.3119, 0.6868], ["O", 0.4565, 0.9671, 0.6409], ["N", 0.7435, 0.6225, 0.8488], ["O", 0.8642, 0.1784, 0.6446], ["O", 0.3539, 0.9892, 0.876], ["Zn", 0.8576, 0.6666, 0.7563], ["Ta", 0.1835, 0.1821, 0.6615], ["Ta", 0.0066, 0.8335, 0.6689], ["O", 0.8699, 0.6491, 0.7971], ["O", 0.6588, 0.8843, 0.6418], ["Ta", 0.1597, 0.5226, 0.9362], ["O", 0.8498, 0.2296, 0.7576], ["N", 0.812, 0.1312, 0.9557], ["Ta", 0.2112, 0.3292, 0.7682], ["O", 0.9241, 0.5351, 0.7409], ["O", 0.7874, 0.3561, 0.8085], ["O", 0.7791, 0.9892, 0.9061], ["O", 0.1108, 0.5303, 0.6907], ["O", 0.518, 0.025, 0.9606], ["Ta", 0.0071, 0.1723, 0.938], ["O", 0.36, 0.6701, 0.6415], ["Ta", 0.0842, 0.1241, 0.8232], ["O", 0.6781, 0.3256, 0.961], ["O", 0.5647, 0.7045, 0.6882], ["O", 0.8881, 0.8198, 0.916], ["Ta", 0.0792, 0.6454, 0.7145]]}, "definitions": "The barrier for holes is the channel's valence edge less the insulator's, and that for electrons is the insulator's conduction edge less the channel's. By our own rule, the glass's valence edge passes over one filled level for every 20 anions, which in oxides usually puts it 0.2 to 0.7 eV under the highest, and with nitrogen can put it further. Its conduction edge passes over up to as many empty levels that are spread over fewer than ten atoms.", "run_times": ["r²SCAN and HSE06 on the channel's crystal (4 atoms): 11 s on 16 vCPUs (Intel Xeon).", "melt, quench and vibrations of the glass with PET-MAD, 6 runs (106 atoms): 2,419 to 3,362 s each on 4 vCPUs (AMD EPYC).", "r²SCAN relaxation of the glass in the DFT code, 6 runs (106 atoms): 447 to 1,446 s each on 16 vCPUs (Intel Xeon).", "levels of the glass in the DFT code, once with HSE06 and twice with dielectric-dependent PBE0, 6 runs (106 atoms): 379 to 686 s each on 16 vCPUs (Intel Xeon).", "melt and quench of the insulator on the channel with PET-MAD, 10 runs (291 atoms): 920 to 1,784 s each on 16 vCPUs (AMD EPYC, Intel Xeon).", "r²SCAN relaxation of the stack in the DFT code, 10 runs (381 atoms): 364 to 1,590 s each on 16 vCPUs (Intel Xeon)."]}